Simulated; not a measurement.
{"formula": "Zn2SeS", "space_group": "R3m", "property": "point defect", "of": {"defect": "Al on Zn's site", "site": ["Zn", "3a", 0, 0, 0]}, "method": {"name": "HSE06 supercell at one k-point, with the atoms held where r²SCAN left them after a search in PBEsol, and corrected for its size", "program": "VASP 6.6.1, with our DFT code for the band gap and the permittivities, and pydefect 0.10.1 for the correction", "known_error": "Twenty donors' levels were 0.13 eV from measured ones on average, but the eight deeper than 0.1 eV were 0.3 off and the worst 1.2."}, "notes": ["Charges from +1 to −1 were calculated, in a supercell of 48 atoms whose images lie 10.3 Å apart. There, at one mean-value k-point, away from Γ, VASP relaxed eleven defect structures with PBEsol, and then, with r²SCAN, the best at each charge that the defect held. A relaxation stops, often at its first step in the second functional, once it is predicted to gain under 4 meV more in the first or 8 meV in the second, and that gain is counted. One that runs out of steps may have up to 50 meV left. The size correction (after Kumagai and Oba) uses a static permittivity of 9.0 to 9.1 by axis. Of two sites it is on the one that is lowest at a charge of +1, by 0.10 eV in PBEsol. Its other charges were started only there, and on another site its levels may differ.", "Only the nearest neighbours are listed, so longer bonds may be left out.", "The remaining notes are on the crystal's structure and ground state.", "The gap in r²SCAN is typically 20 to 30% too narrow, by our tests."], "caution": "Some of these results are doubtful; see the notes after them.", "structure": {"cell": {"a": 3.908, "c": 19.163}, "sites": [["Zn", "3a", 0, 0, 0], ["Zn", "3a", 0, 0, 0.4926], ["Se", "3a", 0, 0, 0.6207], ["S", "3a", 0, 0, 0.1216]], "relaxed_in": "r²SCAN", "starting_structure": "a calculated one from the Materials Project"}, "values": {"host_band_gap_eV": 2.61, "stable_charges": [1, 0], "transition_levels": [{"charges": "+1/0", "above_valence_band_eV": 2.58, "below_conduction_band_eV": 0.03, "kind": "shallow donor"}]}, "ground_state": {"method": "r²SCAN", "program": "our DFT code", "energy_above_hull_meV_per_atom": 13, "magnetic_order": "none"}, "notes_on_the_results": {"notes": ["VASP then ran HSE06 on two of the defect's structures and on the perfect cell, with the atoms held. Those are the states that were stable in r²SCAN or might become so, and the hybrid hasn't tested any other charge. The valence-band top is the perfect cell's highest level, moved by r²SCAN's step from its k-point to the true top, and the gap of 2.6 eV is HSE06's by our DFT code.", "As the Fermi level rises through the gap, the defect's charge goes from +1 to 0. (+1/0) is shallow: no deeper state of its electron was found, and a hydrogen-like model with a calculated band mass of 0.18 free-electron masses binds it by roughly 0.029 eV. No negative state was found to be stable in the gap.", "Counting from the valence-band top, the study from r²SCAN's energies, in the same gap, has (+1/0) shallow, about 0.029 eV from the conduction-band bottom by a hydrogen-like model.", "At a charge of +1, it has 1 S at 2.27 Å and 3 Se at 2.38 Å, where Zn had 1 S at 2.33 Å and 3 Se at 2.42 Å.", "In HSE06 some of the charge is in a band at a charge of 0, so that state is left out.", "These further numbers aren't settled. A state at a charge of 0 isn't counted, since some of the charge is in a band. If it is counted, then by HSE06's own states, at +1 and 0, (+1/0) lies 0.58 eV inside the conduction band. The energy of so spread an electron depends on the cell. At its one k-point, the perfect crystal's lowest empty level lies 0.95 eV above the conduction-band bottom, and the electron gains up to 0.13 eV by exchange with itself.", "A shallow level's depth isn't the hybrid's own, since the model takes its mass and permittivity from the study in r²SCAN. HSE06 often makes so wide a gap too narrow, by a few tenths of an eV or, in the widest, by over 2 eV, so levels may lie further from one edge or both than is given, and one just inside the true gap may be missed.", "Another form of this crystal is 3 meV per atom lower, so this one may be unstable to a distortion that this supercell can't hold."]}, "run_times": {"this_property": ["Our DFT code, r²SCAN single point (4 atoms, 108 k-points): 5 s on 4 vCPUs (AMD EPYC).", "Our DFT code, HSE06 single point (4 atoms, 108 k-points): 12 s on 16 vCPUs (AMD EPYC).", "Our DFT code, r²SCAN single point with band energies (4 atoms, 256 k-points, bands at 4 k-points): 6 s on 4 vCPUs (AMD EPYC).", "Our DFT code, r²SCAN DFPT Γ-point phonons, permittivity and Born charges with their ground state (4 atoms, 196 k-points, further k-points of its own for the field's response): 41 s on 4 vCPUs (AMD EPYC).", "pydefect, finite-size charge corrections, 11 runs: 2 to 4 s each on 4 vCPUs (AMD EPYC), summing to 27 s.", "Its runs, timed or not, include those on the perfect crystal, and the semilocal search for the defect's structures."]}}